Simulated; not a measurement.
{"formula": "UO(AsO4)", "space_group": "C2/c", "property": "refractive index and optical absorption", "method": {"name": "r²SCAN+U by independent particles, moved to HSE06's gap, without excitons, local fields, phonons or spin–orbit coupling", "program": "dft", "known_error": "We have no test on magnets, and in our tests on 54 other crystals with direct gaps over 1.2 eV, it missed the refractive index measured below the gap by 3% on average."}, "notes": ["Spin–orbit coupling, which is left out, splits a partly filled f shell, and may change the gap and this spectrum markedly.", "The onsets share the error of HSE06's gap. We have no test on such magnets, and in our tests on four magnetic dioxides of actinides HSE06 missed the measured gap by 0.3 eV on average.", "Coordinates of k are in the reciprocal axes of the conventional cell.", "The remaining notes are on the crystal's structure and ground state.", "The ground state's moments on uranium are the spins alone, without the orbital moments that spin–orbit coupling brings. The real moments on uranium, and their order, may be quite different, or they may vanish.", "In our tests on UO₂, CeO₂ and CeF₃, the gap in r²SCAN+U was about 1 to 3 eV too narrow (against the measured gaps in Chen and Kaltsoyannis, J. Phys. Chem. C 126, 11426, 2022; Lukens et al., Chemical Science, 2023; and Itoh et al., Journal of Luminescence, 2009).", "With spin–orbit coupling a gap in r²SCAN+U is usually too narrow, so it needn't be nearer the real one than the gap without.", "r²SCAN+U can choose the wrong magnetic order, or give one to a crystal that really has none."], "caution": "The crystal's structure or ground state is in some doubt; see the notes after the results.", "structure": {"cell": {"a": 8.245, "b": 7.918, "c": 8.05, "beta": 120.02}, "sites": [["U", "4a", 0, 0, 0], ["As", "4e", 0, 0.3873, 0.25], ["O", "4e", 0, 0.9402, 0.25], ["O", "8f", -0.0119, 0.2644, 0.0724], ["O", "8f", 0.1923, 0.5082, 0.3393]], "relaxed_in": "r²SCAN+U (U = 1 eV on uranium)", "starting_structure": "a calculated one from the Alexandria database"}, "values": {"refractive_index_at_long_wavelengths": 1.85, "electronic_permittivity": 3.4, "refractive_index_at_589_nm": 1.88, "refractive_index_at_589_nm_by_polarisation": {"along b": 1.83, "perpendicular to the bc plane": 1.85, "along c": 1.97}, "birefringence_at_long_wavelengths": 0.129, "birefringence_at_589_nm": 0.141, "abbe_number": 33, "onset_of_direct_absorption_at_1_per_μm_eV": 4.96, "onset_above_band_gap_eV": 1.21, "onset_of_direct_absorption_at_10_per_μm_eV": 5.31, "direct_absorption_at_589_nm_per_μm": 0, "efficiency_of_an_ideal_solar_cell_0.5_μm_thick_by_direct_absorption_percent": 0.0}, "ground_state": {"method": "r²SCAN+U", "program": "dft", "energy_above_hull_meV_per_atom": 0, "magnetic_order": "antiferromagnetic"}, "notes_on_the_results": {"notes": ["Every transition is moved up by 1.41 eV, which makes the least direct gap 3.75 eV, as in HSE06. That is also its band gap.", "The transition across r²SCAN+U's least direct gap, at the zone-boundary point k = (0, 1, 0), is forbidden or nearly so: its Kane energy 2|p|²/m is under 0.01 eV. No transition at that point up to 3.0 eV higher has a mean Kane energy of 1 eV.", "Direct absorption that is under 1 per μm, but can still matter in a thick piece, begins at the least direct gap of 3.75 eV.", "Some polarisation reaches 1 per μm at 4.87 eV, and at 5.10 eV all of them do, a spread of 0.23 eV. The first polarisation lies along c and the last along b, 90° apart.", "Up to 11 eV, the mean ε₂, smoothed by 0.1 eV, has peaks of 3.2 at 6.3 eV, 3.3 at 8.8 eV and 3.5 at 10.3 eV.", "In a magnet one shift for all transitions is crude, and those within an ion's own shell, which colour many such crystals, are missing. Local fields, which are strong in a molecule or a molecular ion, would lower the index most along its bonds, and can halve the birefringence. With uranium, spin–orbit coupling could lower the edge by anything from almost nothing to about 1.2 eV, and no value from this spectrum is corrected for that. If p, d or f levels of uranium form a band edge, spin–orbit coupling mixes them, which can brighten a weak or forbidden transition, though not one that parity forbids, and can shrink the spread between polarisations. r²SCAN+U misplaces the f levels of uranium, so the transitions from or to them are unreliable.", "The remaining notes are on the crystal's structure and ground state.", "Learned potentials relaxed some other structures of this formula and put them higher, and DFT didn't calculate them, so one may still be lower."]}, "run_times": {"this_property": ["HSE06 single point with band energies, 2 runs (14 atoms, 32 k-points, spin-polarised): 4.2 min (bands at 4 k-points) and 12 min (bands at 6 k-points) on 16 vCPUs (Intel Xeon).", "PBEsol+U single point, 2 runs (14 atoms, 12 k-points, spin-polarised): 21 to 24 s each on 4 vCPUs (Intel Xeon).", "PBEsol+U search for the lowest filling of the orbitals (14 atoms, 12 k-points, spin-polarised, light settings): 56 s on 4 vCPUs (Intel Xeon).", "r²SCAN+U single point with independent-particle optics, 2 runs (14 atoms, 180 k-points, spin-polarised): 74 s (1 k-point for the optics, 46 empty bands) and 33 min (71 empty bands, k·p interpolation between the k-points) on 16 vCPUs (Intel Xeon).", "Together these used 14 vCPU-hours."]}}